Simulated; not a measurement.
{"material": "amorphous Al₀.₇Ta₀.₃O₁.₅₄N₀.₁₇ on Si", "family": "amorphous insulators on silicon, germanium and other cubic channels", "design": {"channel": "Si", "host": "Al", "guest": "Ta", "share": 0.3, "nitrogen": 0.1}, "what": "one periodic stack of amorphous Al₀.₇Ta₀.₃O₁.₅₄N₀.₁₇ and Si(001), with two interfaces", "formula": "Al33Ta14N9O87Si88", "method": "A stack is periodic, with two abrupt interfaces on Si(001), and has no native oxide, interlayer, hydrogen or fixed charge. The insulator has just enough extra anions to take the electrons of the faces' cut bonds. The insulator was melted and quenched between the faces by the learned potential PET-MAD, with every mass set to 25 u, under restraints that keep the channel whole, its back bonds free of anions, the anions apart and the film unpolarised. Then r²SCAN relaxed it for up to about eight steps at one k-point, with the channel's inner planes held, and lined up the two sides by the potentials at their atoms. The insulator's edges are medians over 6 cells of the glass alone, which PET-MAD quenched and r²SCAN relaxed. They are from PBE0 with 1/ε∞ of exact exchange, in one snapshot of PET-MAD's zero-point and 300 K vibrations. The channel's edges are HSE06's at r²SCAN's lattice, with the valence edge raised as spin–orbit coupling raises r²SCAN's. The code is our DFT code, but for the channel's lattice and spin–orbit shift and the glass's ε∞, which are VASP's.", "check_against_measurements": {"summary": "This method failed its check, against internal photoemission from one group on 12 channels and photoemission from seven groups on silicon. Between channels, a change in the insulator's conduction edge over the channel's valence edge was 0.68 eV off (root mean square), where 0.5 was allowed and predicting no change gives 0.70. A change of insulator was 0.69 eV off for electrons, against 0.64, and 0.87 for holes, against 0.92. Without silica, both were about twice as far off as predicting no change. Against internal photoemission, the conduction edges of insulators other than silica lay 0.5 eV too low on silicon, on average, and 0.5 eV too high on germanium. Barriers for holes were 0.7 eV too high on average, and Al₂O₃'s and HfO₂'s on silicon 0.9 to 2.3 eV too high. Nine of the alloy channels weren't compared, SiGe among them. The channel's gap, which the barrier for electrons subtracts, is unchecked, as are the density, the permittivity and the bonds.", "properties": {}}, "caveats": ["The potential feels no long-range field, and it sets where the ions near the interface end up, and so the interface's dipole. Melting eight pairs again in r²SCAN moved their mean barriers by up to 0.7 eV, and the standard errors leave that out.", "A stack has a gap if r²SCAN gives it over 0.3 eV at its one k-point. The others are averaged in, and the mean is unsound if they are the majority.", "By our own rule, a cell is partly crystallised if its cations' strongest Bragg peak is over half a perfect crystal's. Glassy ones have 0.15 to 0.4 of it, and some lie between.", "The hybrid's gaps of these glasses can miss those of real films by about 2 eV either way. Silica's is 9.9 eV against a measured 8.9 (Afanas'ev and Stesmans, 2000)."], "why_null": "On silicon, melts by this potential put the conduction edges of Al₂O₃, AlN and ZrO₂ 0.9 to 1.7 eV below those from internal photoemission, so such melts' barriers are left null where the cations are mostly Al or mostly Zr.", "against_photoemission": "This very pair wasn't compared. In the check's Al₂O₃ on Si, the insulator's conduction edge over the channel's valence edge is 1.37 eV below the median of 4 series of measurements (whose values span 0.6 eV), and the barrier for holes is 1.87 eV above the median of 6 series of measurements (whose values span 1.0 eV). Nitrogen moves the valence edge, and this design may miss by another amount.", "this_stack": {"electron_barrier_ev": null, "hole_barrier_ev": null, "r2scan_gap_at_one_k_point_ev": 0.13}, "mean_of_all_stacks": {"electron_barrier_ev": null, "hole_barrier_ev": null, "percent_with_a_gap": 60.0}, "partly_crystallised": false, "strongest_bragg_peak_of_the_cations": 0.206, "mean_atom_of_the_channel_faces": {"bonds_to_insulator_anions": 2.062, "bonds_to_insulator_cations": 0.062, "bonds_along_the_face": 0.0, "share_with_under_four_bonds": 0.0}, "largest_force_left_ev_angstrom": 0.914, "quench_ps": 13.8, "structure_from_learned_potential": {"lattice_angstrom": [[10.88, 0.0, 0.0], [0.0, 10.88, 0.0], [0.0, 0.0, 31.131]], "sites_fractional": [["Si", 0.9775, 0.9806, 0.434], ["Si", 0.2574, 0.2609, 0.4348], ["Si", 0.0447, 0.5156, 0.4433], ["Si", 0.241, 0.7296, 0.4446], ["Si", 0.5186, 0.0243, 0.4356], ["Si", 0.735, 0.2191, 0.4333], ["Si", 0.5264, 0.5345, 0.4343], ["Si", 0.7715, 0.7657, 0.4402], ["Si", 0.1242, 0.3758, 0.3914], ["Si", 0.3749, 0.1254, 0.3926], ["Si", 0.1289, 0.8671, 0.3972], ["Si", 0.3785, 0.6372, 0.393], ["Si", 0.6285, 0.3765, 0.3959], ["Si", 0.8774, 0.1215, 0.3891], ["Si", 0.6275, 0.8729, 0.3956], ["Si", 0.8906, 0.6245, 0.3996], ["Si", 1.0, 0.2521, 0.3484], ["Si", 0.2489, 0.996, 0.3513], ["Si", 0.0027, 0.7489, 0.3511], ["Si", 0.254, 0.5033, 0.3502], ["Si", 0.5006, 0.2544, 0.3502], ["Si", 0.7474, 0.9965, 0.3488], ["Si", 0.5041, 0.7553, 0.3492], ["Si", 0.758, 0.5024, 0.353], ["Si", 0.125, 0.125, 0.3058], ["Si", 0.375, 0.375, 0.3058], ["Si", 0.125, 0.625, 0.3058], ["Si", 0.375, 0.875, 0.3058], ["Si", 0.625, 0.125, 0.3058], ["Si", 0.875, 0.375, 0.3058], ["Si", 0.625, 0.625, 0.3058], ["Si", 0.875, 0.875, 0.3058], ["Si", 0.0, 0.0, 0.2621], ["Si", 0.25, 0.25, 0.2621], ["Si", 0.0, 0.5, 0.2621], ["Si", 0.25, 0.75, 0.2621], ["Si", 0.5, 0.0, 0.2621], ["Si", 0.75, 0.25, 0.2621], ["Si", 0.5, 0.5, 0.2621], ["Si", 0.75, 0.75, 0.2621], ["Si", 0.125, 0.375, 0.2184], ["Si", 0.375, 0.125, 0.2184], ["Si", 0.125, 0.875, 0.2184], ["Si", 0.375, 0.625, 0.2184], ["Si", 0.625, 0.375, 0.2184], ["Si", 0.875, 0.125, 0.2184], ["Si", 0.625, 0.875, 0.2184], ["Si", 0.875, 0.625, 0.2184], ["Si", 0.0, 0.25, 0.1747], ["Si", 0.25, 0.0, 0.1747], ["Si", 0.0, 0.75, 0.1747], ["Si", 0.25, 0.5, 0.1747], ["Si", 0.5, 0.25, 0.1747], ["Si", 0.75, 0.0, 0.1747], ["Si", 0.5, 0.75, 0.1747], ["Si", 0.75, 0.5, 0.1747], ["Si", 0.125, 0.125, 0.1311], ["Si", 0.375, 0.375, 0.1311], ["Si", 0.125, 0.625, 0.1311], ["Si", 0.375, 0.875, 0.1311], ["Si", 0.625, 0.125, 0.1311], ["Si", 0.875, 0.375, 0.1311], ["Si", 0.625, 0.625, 0.1311], ["Si", 0.875, 0.875, 0.1311], ["Si", 0.0023, 0.9995, 0.0865], ["Si", 0.245, 0.2512, 0.0876], ["Si", 0.9966, 0.5069, 0.0866], ["Si", 0.2462, 0.7499, 0.0863], ["Si", 0.5008, 0.0003, 0.087], ["Si", 0.7462, 0.25, 0.0884], ["Si", 0.4976, 0.5031, 0.0876], ["Si", 0.7446, 0.7534, 0.087], ["Si", 0.1199, 0.3774, 0.0441], ["Si", 0.3657, 0.1187, 0.0451], ["Si", 0.1199, 0.8694, 0.0404], ["Si", 0.3753, 0.6282, 0.0431], ["Si", 0.6197, 0.3736, 0.0451], ["Si", 0.8703, 0.1251, 0.0459], ["Si", 0.6213, 0.8757, 0.0413], ["Si", 0.8661, 0.6306, 0.0425], ["Si", 0.9639, 0.2773, 0.0043], ["Si", 0.2669, 0.9751, 0.9988], ["Si", 0.9667, 0.7717, 0.9961], ["Si", 0.2661, 0.4834, 0.0023], ["Si", 0.4711, 0.2646, 0.0054], ["Si", 0.7644, 0.9897, 0.9999], ["Si", 0.4774, 0.7696, 0.9967], ["Si", 0.7553, 0.4853, 0.0015], ["O", 0.0723, 0.1746, 0.8801], ["O", 0.8191, 0.7318, 0.7172], ["O", 0.4157, 0.9461, 0.5674], ["O", 0.2713, 0.5419, 0.8642], ["O", 0.1841, 0.2165, 0.4808], ["O", 0.992, 0.9364, 0.8943], ["O", 0.3959, 0.2838, 0.8701], ["O", 0.6445, 0.2298, 0.883], ["O", 0.2691, 0.3321, 0.7105], ["O", 0.7576, 0.6687, 0.5656], ["O", 0.9419, 0.8922, 0.6482], ["Al", 0.8367, 0.5638, 0.6002], ["Ta", 0.1209, 0.3849, 0.7672], ["O", 0.7223, 0.0575, 0.6389], ["O", 0.9854, 0.1057, 0.6195], ["Ta", 0.9898, 0.2916, 0.6051], ["O", 0.922, 0.1835, 0.8074], ["Al", 0.5374, 0.2568, 0.8405], ["O", 0.797, 0.8218, 0.8997], ["Ta", 0.6286, 0.632, 0.5153], ["N", 0.726, 0.0483, 0.952], ["N", 0.1716, 0.2054, 0.7775], ["O", 0.696, 0.4788, 0.706], ["O", 0.2155, 0.5367, 0.9575], ["O", 0.7137, 0.4592, 0.6105], ["Al", 0.9388, 0.4962, 0.8536], ["O", 0.7997, 0.25, 0.479], ["Al", 0.7139, 0.2146, 0.616], ["O", 0.9455, 0.8773, 0.5626], ["O", 0.9887, 0.308, 0.7342], ["O", 0.365, 0.0908, 0.7243], ["O", 0.6425, 0.626, 0.4508], ["Al", 0.789, 0.2248, 0.8447], ["Al", 0.6057, 0.1257, 0.9235], ["O", 0.371, 0.3735, 0.9881], ["O", 0.456, 0.9931, 0.4806], ["O", 0.2323, 0.277, 0.9264], ["O", 0.6269, 0.1233, 0.4461], ["O", 0.0392, 0.4543, 0.8975], ["O", 0.531, 0.423, 0.8265], ["Ta", 0.2026, 0.6888, 0.7274], ["Al", 0.8791, 0.0357, 0.6576], ["N", 0.9896, 0.4317, 0.4864], ["O", 0.8486, 0.2765, 0.6506], ["O", 0.8948, 0.6517, 0.8591], ["O", 0.7164, 0.2356, 0.7219], ["O", 0.9096, 0.6295, 0.6421], ["O", 0.2954, 0.7966, 0.4871], ["O", 0.6283, 0.0153, 0.7501], ["Al", 0.6169, 0.3415, 0.6996], ["O", 0.7618, 0.7579, 0.495], ["Al", 0.4426, 0.2168, 0.6176], ["Al", 0.4135, 0.8747, 0.5133], ["O", 0.1573, 0.009, 0.5555], ["N", 0.3176, 0.8316, 0.7088], ["O", 0.8634, 0.3844, 0.9937], ["Al", 0.7478, 0.7266, 0.8593], ["N", 0.5551, 0.725, 0.7348], ["O", 0.93, 0.4476, 0.5769], ["Al", 0.0999, 0.1078, 0.5166], ["O", 0.1298, 0.5159, 0.7233], ["Ta", 0.4011, 0.944, 0.8591], ["Al", 0.2507, 0.3463, 0.5854], ["Al", 0.6738, 0.4857, 0.8372], ["O", 0.5234, 0.7109, 0.9525], ["O", 0.6822, 0.9074, 0.5685], ["Ta", 0.5803, 0.8693, 0.7731], ["Al", 0.2167, 0.4498, 0.6761], ["Al", 0.8319, 0.9748, 0.9131], ["O", 0.2177, 0.0325, 0.9549], ["O", 0.0041, 0.2325, 0.9575], ["O", 0.0401, 0.9824, 0.8043], ["O", 0.2291, 0.6948, 0.7873], ["O", 0.8724, 0.8794, 0.4423], ["Al", 0.0406, 0.9552, 0.5982], ["Al", 0.0731, 0.3041, 0.915], ["Ta", 0.4441, 0.7254, 0.6819], ["Al", 0.9721, 0.7704, 0.8966], ["O", 0.5223, 0.5629, 0.5634], ["O", 0.6845, 0.817, 0.8157], ["Al", 0.8093, 0.8174, 0.5476], ["O", 0.6959, 0.5259, 0.957], ["O", 0.5282, 0.7656, 0.52], ["Al", 0.5732, 0.5786, 0.9261], ["Al", 0.8664, 0.247, 0.7057], ["O", 0.5451, 0.5974, 0.6554], ["Al", 0.9867, 0.057, 0.8528], ["O", 0.0353, 0.4615, 0.8099], ["O", 0.1314, 0.0266, 0.7164], ["O", 0.3743, 0.8756, 0.9859], ["O", 0.0125, 0.036, 0.4797], ["O", 0.3412, 0.3714, 0.4538], ["O", 0.0001, 0.7143, 0.9497], ["Al", 0.1588, 0.5662, 0.9076], ["Ta", 0.5713, 0.9737, 0.604], ["O", 0.7333, 0.572, 0.793], ["Ta", 0.8514, 0.3596, 0.522], ["O", 0.3935, 0.3816, 0.614], ["O", 0.8045, 0.2493, 0.5703], ["O", 0.2662, 0.0364, 0.8671], ["O", 0.4614, 0.4711, 0.914], ["Al", 0.2427, 0.6916, 0.8431], ["O", 0.2438, 0.4258, 0.5345], ["O", 0.3109, 0.1948, 0.5813], ["N", 0.0476, 0.246, 0.5485], ["O", 0.5148, 0.8453, 0.6434], ["O", 0.6749, 0.2356, 0.8059], ["O", 0.7252, 0.47, 0.5163], ["Ta", 0.27, 0.9894, 0.6866], ["Al", 0.2028, 0.1193, 0.9097], ["Ta", 0.5483, 0.4818, 0.613], ["O", 0.5691, 0.1493, 0.5885], ["O", 0.1932, 0.9542, 0.6301], ["O", 0.906, 0.0894, 0.7115], ["O", 0.5807, 0.2981, 0.6464], ["N", 0.179, 0.5907, 0.4621], ["O", 0.8085, 0.3972, 0.8525], ["O", 0.3957, 0.0708, 0.6413], ["Al", 0.117, 0.3481, 0.5093], ["O", 0.5197, 0.0093, 0.8942], ["Al", 0.932, 0.7515, 0.6746], ["O", 0.6441, 0.6092, 0.8737], ["Ta", 0.3419, 0.2348, 0.7566], ["O", 0.8314, 0.084, 0.8703], ["Ta", 0.0271, 0.1076, 0.764], ["Al", 0.311, 0.4973, 0.4871], ["Ta", 0.7066, 0.6213, 0.737], ["Al", 0.3906, 0.3319, 0.926], ["O", 0.0613, 0.7566, 0.709], ["O", 0.1191, 0.7041, 0.8794], ["Al", 0.6074, 0.1766, 0.7607], ["O", 0.4707, 0.5375, 0.4856], ["O", 0.4606, 0.1665, 0.7992], ["O", 0.3565, 0.7836, 0.868], ["O", 0.8746, 0.8898, 0.9849], ["Al", 0.3734, 0.4302, 0.8439], ["O", 0.4956, 0.2177, 0.9541], ["N", 0.3087, 0.6038, 0.6813], ["O", 0.5059, 0.2995, 0.7359], ["N", 0.1365, 0.3713, 0.6296], ["O", 0.2945, 0.3995, 0.7929], ["Al", 0.2874, 0.0329, 0.5892], ["O", 0.4363, 0.9146, 0.7996]]}, "structure_after_r2scan": {"lattice_angstrom": [[10.88, 0.0, 0.0], [0.0, 10.88, 0.0], [0.0, 0.0, 31.131]], "sites_fractional": [["Si", 0.9723, 0.9784, 0.4346], ["Si", 0.2569, 0.2605, 0.4341], ["Si", 0.0455, 0.517, 0.4429], ["Si", 0.2422, 0.7314, 0.4443], ["Si", 0.5239, 0.0191, 0.4366], ["Si", 0.7332, 0.2204, 0.4325], ["Si", 0.5258, 0.5374, 0.4322], ["Si", 0.7675, 0.7638, 0.441], ["Si", 0.1228, 0.3751, 0.3914], ["Si", 0.3756, 0.1205, 0.3946], ["Si", 0.1262, 0.8675, 0.398], ["Si", 0.3766, 0.639, 0.3921], ["Si", 0.6271, 0.3771, 0.3953], ["Si", 0.8768, 0.1216, 0.3894], ["Si", 0.6291, 0.8716, 0.3951], ["Si", 0.8897, 0.6251, 0.4003], ["Si", 0.9995, 0.2511, 0.3482], ["Si", 0.2478, 0.9956, 0.3516], ["Si", 0.0017, 0.7491, 0.3512], ["Si", 0.2531, 0.5024, 0.3497], ["Si", 0.4989, 0.252, 0.3507], ["Si", 0.7478, 0.9967, 0.3485], ["Si", 0.5045, 0.7555, 0.3486], ["Si", 0.7579, 0.5031, 0.3527], ["Si", 0.125, 0.125, 0.3058], ["Si", 0.375, 0.375, 0.3058], ["Si", 0.125, 0.625, 0.3058], ["Si", 0.375, 0.875, 0.3058], ["Si", 0.625, 0.125, 0.3058], ["Si", 0.875, 0.375, 0.3058], ["Si", 0.625, 0.625, 0.3058], ["Si", 0.875, 0.875, 0.3058], ["Si", 0.0, 0.0, 0.2621], ["Si", 0.25, 0.25, 0.2621], ["Si", 0.0, 0.5, 0.2621], ["Si", 0.25, 0.75, 0.2621], ["Si", 0.5, 0.0, 0.2621], ["Si", 0.75, 0.25, 0.2621], ["Si", 0.5, 0.5, 0.2621], ["Si", 0.75, 0.75, 0.2621], ["Si", 0.125, 0.375, 0.2184], ["Si", 0.375, 0.125, 0.2184], ["Si", 0.125, 0.875, 0.2184], ["Si", 0.375, 0.625, 0.2184], ["Si", 0.625, 0.375, 0.2184], ["Si", 0.875, 0.125, 0.2184], ["Si", 0.625, 0.875, 0.2184], ["Si", 0.875, 0.625, 0.2184], ["Si", 0.0, 0.25, 0.1747], ["Si", 0.25, 0.0, 0.1747], ["Si", 0.0, 0.75, 0.1747], ["Si", 0.25, 0.5, 0.1747], ["Si", 0.5, 0.25, 0.1747], ["Si", 0.75, 0.0, 0.1747], ["Si", 0.5, 0.75, 0.1747], ["Si", 0.75, 0.5, 0.1747], ["Si", 0.125, 0.125, 0.1311], ["Si", 0.375, 0.375, 0.1311], ["Si", 0.125, 0.625, 0.1311], ["Si", 0.375, 0.875, 0.1311], ["Si", 0.625, 0.125, 0.1311], ["Si", 0.875, 0.375, 0.1311], ["Si", 0.625, 0.625, 0.1311], ["Si", 0.875, 0.875, 0.1311], ["Si", 0.0036, 0.9986, 0.0859], ["Si", 0.2466, 0.2501, 0.087], ["Si", 0.9985, 0.5052, 0.0858], ["Si", 0.2474, 0.7499, 0.0857], ["Si", 0.5029, 0.9983, 0.0864], ["Si", 0.7487, 0.2482, 0.0883], ["Si", 0.4986, 0.5019, 0.0873], ["Si", 0.7465, 0.7515, 0.0866], ["Si", 0.1225, 0.376, 0.0422], ["Si", 0.3683, 0.1176, 0.0441], ["Si", 0.1239, 0.8716, 0.0385], ["Si", 0.3774, 0.6275, 0.0421], ["Si", 0.6244, 0.3742, 0.045], ["Si", 0.8723, 0.124, 0.0446], ["Si", 0.6238, 0.8718, 0.0399], ["Si", 0.8674, 0.6294, 0.0412], ["Si", 0.9654, 0.2762, 0.0028], ["Si", 0.2746, 0.9745, 0.9963], ["Si", 0.9714, 0.77, 0.9955], ["Si", 0.2704, 0.4834, 0.0009], ["Si", 0.4776, 0.2644, 0.0061], ["Si", 0.768, 0.9858, 0.9992], ["Si", 0.481, 0.7646, 0.9946], ["Si", 0.7572, 0.4832, 0.9996], ["O", 0.0872, 0.1725, 0.8788], ["O", 0.8101, 0.7614, 0.7246], ["O", 0.4149, 0.9487, 0.5694], ["O", 0.2846, 0.5466, 0.8602], ["O", 0.1823, 0.2169, 0.4802], ["O", 0.005, 0.9274, 0.897], ["O", 0.4049, 0.2761, 0.8724], ["O", 0.6581, 0.2297, 0.8835], ["O", 0.2945, 0.3191, 0.7125], ["O", 0.7535, 0.6619, 0.568], ["O", 0.9293, 0.8918, 0.6507], ["Al", 0.823, 0.5597, 0.6053], ["Ta", 0.1444, 0.3813, 0.767], ["O", 0.722, 0.069, 0.6384], ["O", 0.9822, 0.1049, 0.6188], ["Ta", 0.9897, 0.2948, 0.6049], ["O", 0.9092, 0.1915, 0.7995], ["Al", 0.5419, 0.2376, 0.8421], ["O", 0.8101, 0.8155, 0.8983], ["Ta", 0.6238, 0.6233, 0.5158], ["N", 0.7284, 0.0411, 0.9505], ["N", 0.1747, 0.198, 0.7774], ["O", 0.6143, 0.4964, 0.694], ["O", 0.2268, 0.5327, 0.9542], ["O", 0.704, 0.4526, 0.6146], ["Al", 0.9494, 0.4858, 0.8508], ["O", 0.7992, 0.2543, 0.4782], ["Al", 0.7094, 0.2246, 0.6151], ["O", 0.9449, 0.8659, 0.5644], ["O", 0.014, 0.3048, 0.7308], ["O", 0.3565, 0.0654, 0.729], ["O", 0.6398, 0.6294, 0.451], ["Al", 0.7934, 0.2149, 0.8443], ["Al", 0.6117, 0.1245, 0.9231], ["O", 0.382, 0.3774, 0.9866], ["O", 0.4767, 0.9763, 0.4829], ["O", 0.2412, 0.2782, 0.9264], ["O", 0.6273, 0.1239, 0.4465], ["O", 0.0522, 0.4479, 0.894], ["O", 0.5432, 0.402, 0.8241], ["Ta", 0.2078, 0.6771, 0.7239], ["Al", 0.8753, 0.0402, 0.6572], ["N", 0.9919, 0.4335, 0.4869], ["O", 0.8505, 0.2858, 0.6495], ["O", 0.9047, 0.6405, 0.8577], ["O", 0.7392, 0.2872, 0.7258], ["O", 0.8594, 0.6245, 0.6552], ["O", 0.2986, 0.7971, 0.4872], ["O", 0.6797, 0.0138, 0.7407], ["Al", 0.602, 0.3395, 0.7015], ["O", 0.7529, 0.7548, 0.4966], ["Al", 0.4363, 0.2186, 0.6195], ["Al", 0.4173, 0.8667, 0.516], ["O", 0.1542, 0.0139, 0.5551], ["N", 0.3112, 0.8211, 0.7017], ["O", 0.8661, 0.3835, 0.9907], ["Al", 0.7616, 0.7206, 0.8582], ["N", 0.5701, 0.7199, 0.7297], ["O", 0.9264, 0.453, 0.5814], ["Al", 0.0974, 0.1113, 0.5155], ["O", 0.1489, 0.502, 0.7199], ["Ta", 0.417, 0.9685, 0.8454], ["Al", 0.2492, 0.3477, 0.5851], ["Al", 0.6809, 0.4804, 0.8303], ["O", 0.5245, 0.7049, 0.9495], ["O", 0.685, 0.9055, 0.57], ["Ta", 0.6385, 0.8628, 0.7645], ["Al", 0.2452, 0.433, 0.6749], ["Al", 0.8427, 0.9682, 0.9148], ["O", 0.2331, 0.0351, 0.9517], ["O", 0.0049, 0.2293, 0.9557], ["O", 0.0373, 0.988, 0.8047], ["O", 0.2266, 0.6879, 0.7832], ["O", 0.8662, 0.8794, 0.4453], ["Al", 0.0381, 0.9556, 0.5968], ["Al", 0.0826, 0.2994, 0.9151], ["Ta", 0.4527, 0.7257, 0.6805], ["Al", 0.983, 0.7626, 0.8969], ["O", 0.527, 0.5124, 0.5597], ["O", 0.7219, 0.8069, 0.8122], ["Al", 0.8065, 0.8091, 0.5491], ["O", 0.6962, 0.5188, 0.9542], ["O", 0.5175, 0.748, 0.5302], ["Al", 0.5792, 0.5762, 0.9223], ["Al", 0.8833, 0.2636, 0.7036], ["O", 0.5287, 0.6528, 0.6303], ["Al", 0.0079, 0.0438, 0.8574], ["O", 0.046, 0.4568, 0.8066], ["O", 0.1217, 0.0188, 0.7151], ["O", 0.38, 0.8725, 0.9837], ["O", 0.0083, 0.038, 0.4798], ["O", 0.3385, 0.3711, 0.4541], ["O", 0.0063, 0.7074, 0.9496], ["Al", 0.1718, 0.5627, 0.904], ["Ta", 0.5739, 0.9771, 0.6042], ["O", 0.7228, 0.5474, 0.7789], ["Ta", 0.8545, 0.3601, 0.5209], ["O", 0.3807, 0.3854, 0.6212], ["O", 0.8049, 0.2515, 0.5699], ["O", 0.2685, 0.03, 0.8622], ["O", 0.4655, 0.4697, 0.9069], ["Al", 0.2531, 0.6972, 0.8393], ["O", 0.2446, 0.4287, 0.5347], ["O", 0.3137, 0.1997, 0.5792], ["N", 0.0472, 0.2511, 0.548], ["O", 0.5248, 0.8774, 0.6515], ["O", 0.6696, 0.1897, 0.8084], ["O", 0.7317, 0.4724, 0.514], ["Ta", 0.2605, 0.9839, 0.685], ["Al", 0.2259, 0.1216, 0.906], ["Ta", 0.5388, 0.4876, 0.6164], ["O", 0.5631, 0.1528, 0.5895], ["O", 0.1856, 0.9493, 0.6283], ["O", 0.9009, 0.1029, 0.7098], ["O", 0.5721, 0.2917, 0.6488], ["N", 0.1794, 0.5922, 0.4616], ["O", 0.8145, 0.3918, 0.8456], ["O", 0.3724, 0.0824, 0.6434], ["Al", 0.1203, 0.35, 0.5086], ["O", 0.5223, 0.0221, 0.8875], ["Al", 0.9176, 0.7566, 0.6794], ["O", 0.6529, 0.6023, 0.8683], ["Ta", 0.3502, 0.2101, 0.7601], ["O", 0.8524, 0.0813, 0.8706], ["Ta", 0.023, 0.1111, 0.7633], ["Al", 0.3111, 0.4992, 0.4862], ["Ta", 0.7117, 0.6132, 0.7247], ["Al", 0.3991, 0.3319, 0.9275], ["O", 0.0609, 0.7321, 0.704], ["O", 0.1303, 0.7029, 0.8774], ["Al", 0.6613, 0.1675, 0.7548], ["O", 0.47, 0.5395, 0.4835], ["O", 0.4378, 0.1366, 0.8093], ["O", 0.3676, 0.8042, 0.8511], ["O", 0.8803, 0.8891, 0.9815], ["Al", 0.3929, 0.4284, 0.8481], ["O", 0.5046, 0.2184, 0.9543], ["N", 0.3354, 0.588, 0.6835], ["O", 0.5234, 0.2486, 0.7381], ["N", 0.1376, 0.3653, 0.6306], ["O", 0.3089, 0.3857, 0.795], ["Al", 0.2836, 0.0374, 0.5893], ["O", 0.4971, 0.9107, 0.7905]]}, "definitions": "The barrier for holes is the channel's valence edge less the insulator's, and that for electrons is the insulator's conduction edge less the channel's. By our own rule, the glass's valence edge passes over one filled level for every 20 anions, which in oxides usually puts it 0.2 to 0.7 eV under the highest, and with nitrogen can put it further. Its conduction edge passes over up to as many empty levels that are spread over fewer than ten atoms.", "run_times": ["r²SCAN and HSE06 on the channel's crystal in our DFT code (8 atoms): 26 s on 16 vCPUs (Intel Xeon).", "melt, quench and vibrations of the glass with PET-MAD, 6 runs (117 atoms): 2,170 to 2,951 s each on 4 vCPUs (AMD EPYC).", "r²SCAN relaxation of the glass in our DFT code, 6 runs (117 atoms): 241 to 539 s each on 16 vCPUs (AMD EPYC, Intel Xeon).", "levels of the glass in our DFT code, once with HSE06 and twice with dielectric-dependent PBE0, 6 runs (117 atoms): 189 to 455 s each on 16 vCPUs (AMD EPYC).", "melt and quench of the insulator on the channel with PET-MAD, 10 runs (231 atoms): 441 to 1,601 s each on 16 vCPUs (AMD EPYC, Intel Xeon).", "r²SCAN relaxation of the stack in our DFT code, 10 runs (231 atoms): 153 to 360 s each on 16 vCPUs (AMD EPYC, Intel Xeon)."]}